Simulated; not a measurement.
{"formula": "Rb2KHg2Cl7", "space_group": "I4/mmm", "property": "spin–orbit splittings at the band edges", "method": {"name": "r²SCAN with spin–orbit coupling", "program": "dft", "known_error": "In our tests on 11 semiconductors with no atom heavier than tellurium, r²SCAN's split-off energies were typically 5% under the measured ones (in Carrier and Wei, arXiv:cond-mat/0403409), while its gaps are usually too narrow, and its spin splittings have had only one test against measurement (Sakano et al., arXiv:1205.3005)."}, "notes": ["The bands, and so the gap, were made self-consistent with spin–orbit coupling, with no atom moved.", "The crystal has an inversion, which with time reversal keeps every level twofold, so no band's spins are split.", "Coordinates of k are in the reciprocal axes of the conventional cell."], "caution": "The crystal's structure or ground state is in some doubt; see the notes after the results.", "structure": {"cell": {"a": 5.263, "c": 26.087}, "sites": [["Rb", "4e", 0, 0, 0.1766], ["K", "2a", 0, 0, 0], ["Hg", "4e", 0, 0, 0.3984], ["Cl", "2b", 0, 0, 0.5], ["Cl", "4e", 0, 0, 0.3], ["Cl", "8g", 0, 0.5, 0.0931]], "relaxed_in": "r²SCAN+rVV10", "starting_structure": "a calculated one from the Alexandria database"}, "values": {"r²SCAN_gap_without_the_coupling_eV": 0.97, "r²SCAN_gap_with_the_coupling_eV": 0.91, "valence_top_at": "near k = (0.5, 0.5, 0.17)", "conduction_bottom_at": "Γ", "valence_spin_splitting_meV": 0, "valence_spin_splitting_coefficient_α_eV_Å": 0, "conduction_spin_splitting_meV": 0, "conduction_spin_splitting_coefficient_α_eV_Å": 0}, "ground_state": {"method": "r²SCAN+rVV10", "program": "dft", "energy_above_hull_meV_per_atom": 47, "magnetic_order": "none"}, "notes_on_the_results": {"notes": ["Without the coupling, the valence edge at the zone-boundary point k = (0.5, 0.5, 0) has three levels within 39 meV. With it, the second pair of levels there lies 9.4 meV lower than the first, and the third 49 meV lower. The closest fit to one threefold level has a split-off energy of 27 meV. That doesn't count as a value, since unrelated levels can fit so small an energy by chance.", "Without the coupling, the conduction edge isn't a threefold level that lies clear of the other bands, so it gets no split-off energy.", "The remaining notes are on the crystal's structure and ground state.", "At its size, the gap in r²SCAN+rVV10 is typically 20 to 40% too narrow, by our tests, and can be under half the real one."]}, "run_times": {"this_property": ["r²SCAN single point, 2 runs (12 atoms): 7 s (25 k-points) and 25 s (100 k-points) on 4 vCPUs (Intel Xeon).", "r²SCAN single point with band energies (12 atoms, 72 k-points, bands at 56 k-points): 16 s on 16 vCPUs (Intel Xeon).", "r²SCAN single point with band energies (12 atoms, 72 k-points, bands at 16 k-points): 20 s on 4 vCPUs (Intel Xeon).", "r²SCAN+SOC single point with band energies (12 atoms, 49 k-points, with a search for the band edges over many further k-points): 7 s on 16 vCPUs (AMD EPYC).", "Together these used 9.6 vCPU-minutes."]}}